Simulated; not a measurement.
{"formula": "Zr2Ni", "space_group": "I4/mcm", "property": "the elastic constants, and the bulk, shear and Young's moduli, in a hybrid", "method": {"name": "small strains in a hybrid, starting from the crystal as relaxed in r²SCAN0", "program": "dft", "run_in": "r²SCAN0", "as_run": ["There are no reliable elastic constants in r²SCAN0. The different strains' stresses disagree too much to give reliable elastic constants."], "in_general": "The crystal is strained slightly along each independent direction, in the hybrid that relaxed it and its own magnetic order. Each cell's atoms are relaxed on a coarse k-mesh, and r²SCAN's change of stress on a fine one corrects for that, except in a magnetic or correlated insulator, or where a strain nearly closes r²SCAN's gap. The moduli are Hill's means at 0 K. The DFT code relaxes the crystal and each strained cell's atoms, and gives the stresses. Our own scripts combine them and fit the constants."}, "caution": "Some of these results are doubtful; see the notes after them.", "structure": {"cell": {"a": 6.381, "c": 5.477}, "sites": [["Zr", "8h", 0.1687, 0.6687, 0], ["Ni", "4a", 0, 0, 0.25]], "relaxed_in": "r²SCAN0", "starting_structure": "a measured one from the Crystallography Open Database"}, "values": {"bulk_modulus_in_GPa": null, "shear_modulus_in_GPa": null, "Young's_modulus_in_GPa": null}, "notes_on_the_results": {"notes": ["There are no reliable elastic constants in r²SCAN0. The different strains' stresses disagree too much to give reliable elastic constants.", "A linear fit to the stresses all the same gives, in GPa, C₁₁ = 147, C₁₂ = 147, C₁₃ = 60.9, C₃₃ = 116, C₄₄ = 32.2, C₆₆ = 9.0 (atoms relaxed under strains of about 2%, x along a and y in the plane of a and b). By those the crystal would be mechanically unstable. These numbers may be far off, and don't count as results."]}, "run_times": {"this_calculation": ["r²SCAN relaxation in a fixed cell for the elastic constants, 10 runs (6 atoms, 13×13×13 k-mesh, spin-polarised): from 96 s (4 steps) to 9.6 min (6 steps) on 16 vCPUs, summing to 51 min.", "r²SCAN0 relaxation in a fixed cell for the elastic constants, 5 runs (6 atoms, 5×5×5 k-mesh, spin-polarised): from 4.2 min (1 step) to 22 min (7 steps) on 16 vCPUs, summing to 63 min.", "r²SCAN single point for the elastic constants, 18 runs (6 atoms, spin-polarised): from 19 s (5×5×5 k-mesh) to 64 s (6×6×6 k-mesh) on 4 vCPUs (Intel Xeon), summing to 13 min.", "r²SCAN single point for the elastic constants, 10 runs (6 atoms, 13×13×13 k-mesh, spin-polarised): 35 s to 2.8 min each on 16 vCPUs, summing to 15 min.", "r²SCAN0 single point for the elastic constants, 4 runs (6 atoms, 6×6×6 k-mesh, spin-polarised): 6.9 to 16 min each on 16 vCPUs, summing to 43 min.", "Together these used 47 vCPU-hours."]}}